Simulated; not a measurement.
{"formula": "TlAgTe3", "space_group": "C2/c", "property": "orbital make-up of the electronic states", "method": {"name": "r²SCAN+rVV10, with Löwdin's projections of the states", "program": "our DFT code", "known_error": "In our tests on 61 crystals, our DFT code and VASP agreed within 0.05 eV on a centre and 1 point on a share nine times in ten, but another choice of orbitals often changes a share by 10 to 60% of itself, and typically moves a centre by 0.1 eV, or by 0.3 for an early metal's d and 0.7 for a metal's p."}, "notes": ["Our DFT code projects the states on free atoms' orbitals, made orthogonal by Löwdin's method, and our own script averages over energy, so counts and shares are approximate.", "A shell's centre is the mean energy of the middle 80% of its filled states, over all its element's atoms, and its marks are the means around their 10% and 90% points. Its count includes its share of the bonds, so a formally empty shell has one too.", "Energies are from the valence-band top, and states are counted down to −12 eV, or −17 for Tl 6s, Tl 6p, Te 5s and Te 5p. A shell may have gaps between its marks, so its centre is a mean and needn't be a level. Weight in a distant band can pull a mark far out, and the centre too.", "The shares of the highest filled and the lowest empty state are means over any states that are degenerate with them. Those within 0.3 eV can differ, since a flatter band nearby can outweigh that state.", "The rest of the states lies in shells that aren't named, such as most elements' outer s, or in no orbital, as between the atoms. Most metals' empty p shells aren't projected on, so their neighbours' counts and shares take in part of that weight.", "These states are calculated without spin–orbit coupling, which would split Te 5p and Tl 6p.", "The remaining notes are on the crystal's structure and ground state.", "r²SCAN+rVV10 puts Cu's and Ag's filled d levels too high, so such a compound's gap is typically 0.6 to 1.1 eV too narrow, and can close.", "With spin–orbit coupling a gap in r²SCAN+rVV10 is usually too narrow, so it needn't be nearer the real one than the gap without."], "values": {"filled_shells": {"Tl 6s": {"electrons_per_atom": 1.9, "centre_eV": -5.19, "lower_mark_eV": -6.3, "upper_mark_eV": -1.5}, "Tl 6p": {"electrons_per_atom": 1.2, "centre_eV": null, "lower_mark_eV": null, "upper_mark_eV": -1.0}, "Ag 4d": {"electrons_per_atom": 9.8, "centre_eV": -4.39, "lower_mark_eV": -5.1, "upper_mark_eV": -3.2}, "Te 5s": {"electrons_per_atom": 1.9, "centre_eV": -11.09, "lower_mark_eV": -12.7, "upper_mark_eV": -6.9}, "Te 5p": {"electrons_per_atom": 4.2, "centre_eV": -2.6, "lower_mark_eV": -5.7, "upper_mark_eV": -0.6}}, "shares_within_0.3_eV_of_the_valence_band_top_percent": {"Te 5p": 84, "Ag 4d": 5, "Tl 6s": 2, "Tl 6p": 2, "Te 5s": 2, "the rest": 5}, "shares_within_0.3_eV_of_the_conduction_band_bottom_percent": {"Te 5p": 72, "Tl 6p": 11, "Te 5s": 6, "Ag 4d": 3, "Tl 6s": 1, "the rest": 7}, "shares_of_the_highest_filled_state_percent": {"Te 5p": 80, "Ag 4d": 8, "Tl 6s": 4, "Te 5s": 2, "Tl 6p": 1, "the rest": 5}, "shares_of_the_lowest_empty_state_percent": {"Te 5p": 69, "Tl 6p": 10, "Te 5s": 8, "Ag 4d": 4, "Tl 6s": 1, "the rest": 7}}, "structure": {"cell": {"a": 7.169, "b": 11.3, "c": 8.055, "beta": 101.99}, "sites": [["Tl", "4e", 0, 0.1662, 0.25], ["Ag", "4e", 0, 0.4355, 0.25], ["Te", "4e", 0, 0.7703, 0.25], ["Te", "8f", 0.251, 0.434, 0.0449]], "relaxed_in": "r²SCAN+rVV10", "starting_structure": "a calculated one from the Alexandria database"}, "ground_state": {"method": "r²SCAN+rVV10", "program": "our DFT code", "energy_above_hull_meV_per_atom": 52, "magnetic_order": "none"}, "notes_on_the_results": {"notes": ["Part of Tl 6p lies far down, among the s bands, which pull its lower mark down to −11.9 eV, and can pull its centre too, which comes out at −3.80 eV, so neither is given as a value."]}, "run_times": {"this_property": ["Our DFT code, r²SCAN+rVV10 single point with density of states (10 atoms, 100 k-points, 700-point k-mesh for the density of states): 54 s on 16 vCPUs (Intel Xeon)."]}}